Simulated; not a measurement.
{"formula": "Pd2Pt2Cu", "space_group": "Immm", "property": "plasma frequency and Fermi velocity", "method": {"name": "r²SCAN", "program": "The DFT code and BoltzTraP2 26.3.1", "known_error": "In our tests on 28 metals, its plasma frequencies missed the measured ones by 13% in the median and were mostly too high, most of all in the magnets Fe and FeSn, at 1.7 and 2.6 times the measured."}, "notes": ["BoltzTraP2 interpolated the bands from 1163 irreducible k-points. The sums over the Fermi surface are at 300 K, without spin–orbit coupling. The plasma frequency is Drude's, unscreened. All electrons are taken to have one mean free path λ, which isn't calculated. Correlations that make electrons heavier are left out.", "These are the figures of the magnetic order that is given, and can change much with that order."], "caution": "The crystal's structure or ground state is in some doubt; see the notes after the results.", "values": {"plasma_frequency_eV": 4.75, "rms_fermi_velocity_1e5_m_per_s": 3.14, "resistivity_times_mean_free_path_1e-16_ohm_m2": 8.96, "lowest_plasma_frequency_eV": 3.53, "highest_plasma_frequency_eV": 5.89, "resistivity_times_mean_free_path_along_best_axis_1e-16_ohm_m2": 6.24, "resistivity_times_mean_free_path_along_worst_axis_1e-16_ohm_m2": 15.4, "spin_polarisation_of_current_percent": 18}, "structure": {"cell": {"a": 2.745, "b": 3.851, "c": 13.678}, "sites": [["Pd", "4i", 0, 0, 0.1986], ["Pt", "4i", 0, 0, 0.4039], ["Cu", "2a", 0, 0, 0]], "relaxed_in": "r²SCAN", "starting_structure": "a calculated one from the Alexandria database"}, "ground_state": {"method": "r²SCAN", "program": "dft", "energy_above_hull_meV_per_atom": 28, "magnetic_order": "ferromagnetic", "kind_of_order_is_decided_in_this_method": false}, "notes_on_the_results": {"notes": ["The plasma frequency is 5.89 eV along a, 4.53 along b and 3.53 along c, with a root mean square of 4.75.", "The resistivity times λ is 6.24 × 10⁻¹⁶ Ω m² along a, 9.15 along b and 15.4 along c, with a harmonic mean of 8.96.", "The mean plasma frequency is 3.64 eV for the majority spin and 3.05 eV for the minority spin, which add in squares. In these sums the two spins have 0.41 and 0.86 states per eV and atom, with root-mean-square velocities of 4.22 and 2.45 × 10⁵ m/s. With one relaxation time, the current's spin polarisation is 18%, in favour of the majority spin.", "The remaining notes are on the crystal's structure and ground state.", "The magnetic order is undecided, since the lowest states are too close to rank with confidence. DFT often gives a metal weak moments that the real one lacks, so this one's may not be real.", "The moments vanish in a run with spin–orbit coupling, so the magnetic order that is given may exist only without it."]}, "run_times": {"this_property": ["r²SCAN single point with band energies, 6 runs (5 atoms, 1,280 k-points, spin-polarised): from 15 s (bands at 176 k-points) to 21 s (bands at 320 k-points) on 16 vCPUs (AMD EPYC), summing to 1.9 min.", "BoltzTraP2, band interpolation and Boltzmann transport, 3 runs (5 atoms, 20 bands): from 21 s (176 irreducible k-points) to 33 s (1,163 irreducible k-points) on 4 vCPUs (AMD EPYC), summing to 80 s.", "Together these used 35 vCPU-minutes."]}}